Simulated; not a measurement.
{"series": "Capture at the (0/-1) level of In_Si in silicon, alone and with a neighbouring defect", "what_changes": "the neighbour", "about": "These values are gathered from the members' own records, and the series may have further members that aren't given here. A pair of members is compared in the methods that have both. The methods disagree on it if two put it in opposite orders, each by more than any stated margin, and it's otherwise too close to tell if one is within that margin. Signs are counted likewise. A percentage is null where the mean size is within the margin. Agreement between methods doesn't show that they're right.", "quantities": [{"quantity": "the level above the valence band, in eV", "methods_and_checks": ["DFT, in supercells of 120 to 224 sites, with the screened hybrid HSE06, r²SCAN with 1/ε∞ of exact exchange (DD-r²SCAN), the middle-range hybrid HISS and plain r²SCAN. Each has its own band edges and its own curves, along the line between the two charges' minima. A small v is a vacancy. HSE06's levels passed their lab check, missing 55 measured ones, mostly in Si, Ge and GaN, by 0.13 eV on average (10% of the gap), while HISS's and r²SCAN's failed it. HSE06's differences within a host missed by 0.14 eV, nearly their own mean size, its only three in oxides were about 0.4 eV too shallow, and no gate oxide or silicon nitride was checked."], "members": [{"member": "In_Si", "note": "Its own record has further notes.", "HSE06": 0.12, "HISS": 0.21}, {"member": "In_Si–v_Si", "note": "Its own record has further notes. In In_Si–v_Si(0), In has left its site. In In_Si–v_Si(-1), In has left its site.", "HSE06": 0.59, "DD-r²SCAN": 0.57, "HISS": 0.69, "r²SCAN": 0.47}, {"member": "B_Si–In_Si", "note": "Its own record has further notes.", "HSE06": 0.24, "DD-r²SCAN": 0.21}, {"member": "C_Si–In_Si", "note": "Its own record has further notes.", "HSE06": 0.09}, {"member": "In_Si–C_i", "note": "Its own record has further notes.", "HSE06": 0.66, "DD-r²SCAN": 0.66, "r²SCAN": 0.44}, {"member": "In_Si–O_i", "note": "Its own record has further notes.", "HISS": 0.49, "r²SCAN": 0.17}, {"member": "Al_Si–In_Si", "note": "Its own record has further notes.", "DD-r²SCAN": 0.56, "HISS": 0.78, "r²SCAN": 0.39}, {"member": "In_Si–Zn_Si", "note": "Its own record has further notes.", "HSE06": 0.24, "DD-r²SCAN": 0.25, "HISS": 0.33, "r²SCAN": 0.17}, {"member": "Ga_Si–In_Si", "note": "Its own record has further notes.", "HSE06": 0.66, "DD-r²SCAN": 0.58, "HISS": 0.8, "r²SCAN": 0.41}, {"member": "Ge_Si–In_Si", "note": "Its own record has further notes.", "HSE06": 0.17, "DD-r²SCAN": 0.17}, {"member": "In_Si–In_Si", "note": "Its own record has further notes.", "HSE06": 0.8, "DD-r²SCAN": 0.74, "r²SCAN": 0.56}, {"member": "In_Si–Sn_Si", "note": "Its own record has further notes.", "HISS": 0.49}, {"member": "In_Si–Pt_Si", "note": "Its own record has further notes.", "HSE06": 0.69, "DD-r²SCAN": 0.72, "HISS": 0.84, "r²SCAN": 0.56}, {"member": "Au_Si–In_Si", "note": "Its own record has further notes.", "DD-r²SCAN": 0.65, "HISS": 0.8, "r²SCAN": 0.48}]}, {"quantity": "the mean of the two charges' relaxation energies, in eV", "methods_and_checks": ["DFT, in supercells of 120 to 224 sites, with the screened hybrid HSE06, r²SCAN with 1/ε∞ of exact exchange (DD-r²SCAN), the middle-range hybrid HISS and plain r²SCAN. Each has its own band edges and its own curves, along the line between the two charges' minima. A small v is a vacancy. These missed their lab check: 20 in HSE06, mostly in GaN, were too large by 0.17 eV on average (53% of their mean), as an offset and not a factor, though changes within a host were good to 28%."], "members": [{"member": "In_Si", "note": "Its own record has further notes. HSE06's and HISS's rest on an extended curve.", "HSE06": 0.04, "DD-r²SCAN": 0.03, "HISS": 0.16}, {"member": "In_Si–v_Si", "note": "Its own record has further notes. In In_Si–v_Si(0), In has left its site. In In_Si–v_Si(-1), In has left its site.", "HSE06": 0.03, "DD-r²SCAN": 0.03, "HISS": 0.05, "r²SCAN": 0.02}, {"member": "B_Si–In_Si", "note": "Its own record has further notes.", "DD-r²SCAN": 0.1, "HISS": 0.25}, {"member": "C_Si–In_Si", "note": "Its own record has further notes. HSE06's and HISS's rest on an extended curve.", "HSE06": 0.05, "HISS": 0.16}, {"member": "In_Si–C_i", "note": "Its own record has further notes.", "HSE06": 0.1, "DD-r²SCAN": 0.1, "HISS": 0.13}, {"member": "In_Si–O_i", "note": "Its own record has further notes. HSE06's, DD-r²SCAN's and r²SCAN's rest on an extended curve.", "HSE06": 0.32, "DD-r²SCAN": 0.3, "r²SCAN": 0.24}, {"member": "Al_Si–In_Si", "note": "Its own record has further notes.", "DD-r²SCAN": 0.19}, {"member": "In_Si–Zn_Si", "note": "Its own record has further notes.", "HSE06": 0.04, "DD-r²SCAN": 0.03, "r²SCAN": 0.02}, {"member": "Ga_Si–In_Si", "note": "Its own record has further notes.", "HISS": 0.27}, {"member": "Ge_Si–In_Si", "note": "Its own record has further notes. HSE06's, DD-r²SCAN's and HISS's rest on an extended curve.", "HSE06": 0.12, "HISS": 0.17}, {"member": "In_Si–In_Si", "note": "Its own record has further notes.", "DD-r²SCAN": 0.17}, {"member": "In_Si–Sn_Si", "note": "Its own record has further notes.", "DD-r²SCAN": 0.13, "HISS": 0.17, "r²SCAN": 0.09}, {"member": "In_Si–Pt_Si", "note": "Its own record has further notes.", "HSE06": 0.16, "DD-r²SCAN": 0.16, "HISS": 0.19, "r²SCAN": 0.13}, {"member": "Au_Si–In_Si", "note": "Its own record has further notes.", "HSE06": 0.13, "DD-r²SCAN": 0.13, "HISS": 0.16, "r²SCAN": 0.1}]}, {"quantity": "the classical barrier to capturing an electron, in eV, where the level is in the gap and the curves give one under 2.5"}, {"quantity": "the classical barrier to capturing a hole, in eV, where the level is in the gap and the curves give one under 2.5"}]}